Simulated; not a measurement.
{"formula": "CsMgI3", "space_group": "P6_3/mmc", "property": "relaxed structure and formation energy", "method": {"name": "r²SCAN+rVV10", "program": "our DFT code", "known_error": "On compounds with a large volume per atom in our tests, it missed measured formation enthalpies by 0.06 eV per atom and volumes by 1.7% on average. Its competing phases and elements may have used one too. Put on one zero, their energies agreed within 0.13 meV per atom in nine of ten, but about one magnetic run in fifty ended in another state."}, "notes": ["A learned potential took the relaxation's first steps, and DFT finished it. No distortion of lower symmetry was looked for, except any that an order of spins or orbitals brings, so the crystal may be unstable against one.", "The values with spin–orbit coupling rest on a further run, with no atom moved. All the others leave it out. In our tests on six compounds, our DFT code and VASP differed by 0.01 eV per atom on average in the coupling's effect on the formation energy.", "The hull is built from a list of measured and predicted phases of these elements, in the same method. Most of those were relaxed by a learned potential and then loosely by DFT, which in a few left the potential's cell as it was.", "The formation energy is relative to bcc Cs, hcp Mg and solid I₂.", "The gap of a halide in r²SCAN+rVV10 is typically 25 to 35% too narrow, by our tests."], "caution": "Some of these results are doubtful; see the notes after them.", "structure": {"cell": {"a": 8.164, "c": 6.942}, "sites": [["Cs", "2c", "1/3", "2/3", 0.25], ["Mg", "2a", 0, 0, 0], ["I", "6h", 0.8347, 0.6694, 0.25]], "relaxed_in": "r²SCAN+rVV10", "before_relaxation": {"source": "a calculated one from the Materials Project", "space_group": "P6_3/mmc", "cell": {"a": 8.297, "c": 7.035}, "sites": [["Cs", "2c", "1/3", "2/3", 0.25], ["Mg", "2a", 0, 0, 0], ["I", "6h", 0.837, 0.674, 0.25]]}}, "values": {"formation_energy_eV_per_atom": -1.479, "energy_above_hull_meV_per_atom": 0, "cohesive_energy_eV_per_atom": 2.87, "band_gap_eV": 3.63, "gap_is_direct": false, "least_direct_gap_eV": 3.75, "density_g_per_cm3": 4.46, "volume_Å3_per_atom": 40.07, "magnetic_order": "none", "formation_energy_with_spin_orbit_eV_per_atom": -1.462, "band_gap_with_spin_orbit_eV": 3.54, "least_direct_gap_with_spin_orbit_eV": 3.59, "dimensions_of_bonding": 3, "is_polar": false, "nearest_neighbours_Å": {"Mg–I": 2.91, "Cs–I": 4.08}, "neighbours": {"Cs": "12 I (6 at 4.08 and 6 at 4.21 Å) [CsI₁₂ anticuboctahedron]", "Mg": "6 I at 2.91 Å [MgI₆ octahedron]", "I": "2 Mg at 2.91 Å (73° apart) and 4 Cs (2 at 4.08 and 2 at 4.21 Å)"}, "shortest_distances_of_other_pairs_Å": {"Mg–Mg": 3.47}, "lowest_mixture_of_other_formulas": [{"formula": "Cs3MgI5", "space_group": "I4/mcm", "share_of_atoms": 0.6, "formation_energy_eV_per_atom": -1.62, "structure_is_from": "Alexandria"}, {"formula": "MgI2", "space_group": "P-3m1", "share_of_atoms": 0.4, "formation_energy_eV_per_atom": -1.223, "structure_is_from": "the Materials Project"}], "energy_above_that_mixture_meV_per_atom": -17}, "measured": ["Measured: band gap 4.8 eV (CsNiCl3 type, approximate value)."], "notes_on_the_results": {"notes": ["Through its 6 I, Mg shares faces with 2 Mg. That count leaves out Cs.", "Learned potentials relaxed some other structures of this formula and put them higher, and DFT didn't calculate them, so one may still be lower. The nearest is in space group Cmcm, and is estimated to lie about 40 meV per atom higher.", "The relaxed crystal is itself among the listed phases, one from the Materials Project, and the Materials Project or the COD lists a sample in its space group.", "No moments survive from a start with parallel spins.", "The band gap is indirect, from Γ to a point near k = (0, 0, 0.28). At their nearest, the two edges' k-points lie 0.25 Å⁻¹ apart. The least direct gap lies at a point near k = (0, 0, 0.22). Here k is in the reciprocal axes of the conventional cell."]}, "run_times": {"relaxation_and_ground_state": ["Our DFT code, r²SCAN+rVV10 single point, 2 runs (10 atoms): 5 s (3×3×3 k-mesh) and 9 s (36 k-points, spin-polarised) on 4 vCPUs (AMD EPYC).", "Our DFT code, r²SCAN+rVV10 relaxation (10 atoms, 36 k-points, 7 steps): 18 s on 4 vCPUs (AMD EPYC).", "Our DFT code, r²SCAN+rVV10 relaxation (10 atoms, 150 k-points, 2 steps): 11 s on 16 vCPUs (Intel Xeon).", "Our DFT code, r²SCAN+rVV10 single point with band energies, 2 runs (10 atoms, 36 k-points): 6 s (bands at 15 k-points) and 52 s (bands at 41 k-points) on 4 vCPUs (AMD EPYC).", "Our DFT code, r²SCAN+rVV10+SOC single point with band energies (10 atoms, 3×3×3 k-mesh, bands at 10 k-points): 10 s on 16 vCPUs (AMD EPYC).", "Together these used 12 vCPU-minutes."]}}